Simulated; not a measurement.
{"formula": "LiGaS2", "space_group": "Pna2_1", "property": "relaxed structure and ground state", "method": {"name": "AM05", "program": "VASP 6.6.1", "in_general": "The crystal is relaxed with density functional theory in VASP, a plane-wave PAW code, using AM05, a GGA functional, with spin. DFT starts from a learned potential's guess (PET-MAD or PET-OMat) where that lies near the starting structure, and from the starting structure too where the guess goes far. A few collinear magnetic orders are tried wherever a moment survives, and the relaxation keeps the starting symmetry unless such an order lowers it. All this is at 0 K, for perfectly ordered crystals, without zero-point energy, spin–orbit coupling, a Hubbard U or long-range dispersion forces. VASP gives the energies, forces and stresses, and our own optimiser moves the atoms and the cell, with the stress corrected for the finite cutoff."}, "structure": {"cell": {"a": 6.536, "b": 7.889, "c": 6.245}, "sites": [["Li", "4a", 0.0863, 0.1222, 0], ["Ga", "4a", 0.0727, 0.6261, 0.0038], ["S", "4a", 0.0654, 0.6165, 0.3702], ["S", "4a", 0.0948, 0.1365, 0.3898]], "relaxed_in": "AM05", "starting_structure": "a measured one from the Crystallography Open Database", "before_relaxation": {"space_group": "Pna2_1", "cell": {"a": 6.513, "b": 7.863, "c": 6.218}, "sites": [["Li", "4a", 0.083, 0.123, 0], ["Ga", "4a", 0.0735, 0.626, 0.0068], ["S", "4a", 0.0662, 0.6164, 0.3734], ["S", "4a", 0.0944, 0.1367, 0.392]]}}, "values": {"volume_Å3_per_atom": 20.13, "density_g_per_cm3": 2.9, "band_gap_eV": 3.1, "least_direct_gap_eV": 3.1, "magnetic_order": "none"}, "measured": ["Measured at an unlisted temperature: a = 6.513 Å, b = 7.863 Å and c = 6.218 Å (Isaenko et al., Crystal Research and Technology 38, 379, 2003; COD 1531588). The relaxed volume is 1.1% larger. In the measured cell, the relaxed fractional coordinates put every atom within 0.03 Å of its measured place."], "notes_on_the_results": {"notes": ["Relaxed LiGaS₂: space group Pna2_1, 16 atoms in the primitive cell, 20.13 Å³ per atom, 2.90 g/cm³", "Neighbours: Li has 4 S at 2.42 to 2.46 Å [LiS₄ tetrahedron, angles 107 to 115°]. Ga has 4 S (1 at 2.27, 1 at 2.28 and 2 at 2.29 Å) [GaS₄ tetrahedron]. S1 has 2 Ga at 2.27 and 2.29 Å and 2 Li at 2.42 and 2.43 Å. S2 has 2 Ga at 2.28 and 2.29 Å and 2 Li at 2.44 and 2.46 Å. The shortest Li–Ga distance is 3.73 Å, Ga–Ga 3.81 Å and Li–Li 3.84 Å.", "Elemental S couldn't be calculated in AM05, so there is no formation energy.", "Magnetism: no moments survive from a start with parallel spins.", "Band gap (AM05): 3.10 eV, direct, at Γ."]}, "run_times": {"this_calculation": ["VASP, AM05 single point, 2 runs (16 atoms): 53 s (72 k-points) and 1.8 min (3×3×3 k-mesh, spin-polarised, light settings) on 32 vCPUs (AMD EPYC).", "The learned potential PET-OMat, finite-difference Hessian to precondition DFT's relaxation (16 atoms): 9 s on 4 vCPUs (AMD EPYC).", "VASP, AM05 relaxation (16 atoms, 3×3×3 k-mesh, 3 steps): 41 s on 32 vCPUs (AMD EPYC).", "VASP, AM05 single point with band energies (16 atoms, 36 k-points, bands at 59 k-points): 96 s on 32 vCPUs (AMD EPYC).", "Together these used 2.6 vCPU-hours."]}}